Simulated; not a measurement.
{"formula": "Ca6CrN5", "space_group": "P6_3/mcm", "property": "refractive index and optical absorption", "method": {"name": "r²SCAN by independent particles, moved to HSE06's gap, without excitons, local fields, phonons or spin–orbit coupling", "program": "dft", "known_error": "We have no test on magnets, and in our tests on 54 other crystals with direct gaps over 1.2 eV, it missed the refractive index measured below the gap by 3% on average."}, "notes": ["HSE06 can open a false gap in a magnetic chalcogenide, pnictide or intermetallic compound of V, Cr, Fe, Co or Ni that is really a metal, or make a real gap far too wide: in one of our tests three times the measured one.", "The onsets share the error of HSE06's gap. In our tests on 44 magnetic insulators of 3d metals, HSE06 missed the measured gap, mostly an edge of absorption, by 0.7 eV on average, and was usually too wide.", "The remaining notes are on the crystal's structure and ground state.", "r²SCAN can choose the wrong magnetic order, or give one to a crystal that really has none."], "caution": "Some of these results are doubtful; see the notes after them.", "structure": {"cell": {"a": 6.223, "c": 12.244}, "sites": [["Ca", "12k", 0.3975, 0, 0.1186], ["Cr", "2a", 0, 0, 0.25], ["N", "4d", "1/3", "2/3", 0], ["N", "6g", 0.7142, 0, 0.25]], "relaxed_in": "r²SCAN", "starting_structure": "a guess, made by putting other elements into another crystal's structure, and relaxing or resizing it with learned potentials"}, "values": {"refractive_index_at_long_wavelengths": 2.3, "electronic_permittivity": 5.31, "refractive_index_at_589_nm": 2.62, "refractive_index_at_589_nm_by_polarisation": {"across c": 2.57, "along c": 2.72}, "birefringence_at_long_wavelengths": 0.11, "birefringence_at_589_nm": 0.275, "abbe_number": null, "onset_of_direct_absorption_at_1_per_μm_eV": 2.02, "onset_above_band_gap_eV": 0.0, "onset_of_direct_absorption_at_10_per_μm_eV": 2.82, "direct_absorption_at_589_nm_per_μm": 5.0, "efficiency_of_an_ideal_solar_cell_0.5_μm_thick_by_direct_absorption_percent": 19.5}, "ground_state": {"method": "r²SCAN", "program": "dft", "energy_above_hull_meV_per_atom": 18, "magnetic_order": "antiferromagnetic"}, "notes_on_the_results": {"notes": ["Every transition is moved up by 1.20 eV, which makes the least direct gap 2.02 eV, as in HSE06. That is also its band gap.", "The transition across r²SCAN's least direct gap is forbidden or nearly so: its Kane energy 2|p|²/m is under 0.01 eV. The first transition at that point whose mean Kane energy is 1 eV or more lies 2.68 eV higher.", "Some polarisation reaches 1 per μm at 2.02 eV, and each has done so by 2.50 eV. But they don't all reach it at once until 3.32 eV. By axis, it is first reached at 2.02 eV across c and 2.50 eV along c.", "Up to 9 eV, the mean ε₂, smoothed, has peaks of 0.88 at 2.1 eV, 4.0 at 3.1 eV, 5.3 at 4.9 eV and 6.9 at 6.1 eV.", "Light of 589 nm lies above the direct gap, so the index there is the real part of a complex one, which we haven't tested and which can change fast with the wavelength. The mean index rises by 0.0889 from 656 to 486 nm, for an Abbe number of 18.2, which doesn't count, since the crystal absorbs at or near those wavelengths.", "Sunlight (AM1.5G) offers 14.1 mA/cm² above the band gap of 2.02 eV, of which a film 500 nm thick on a mirror, with no reflection at its front, absorbs 12.3. With only the radiative loss of a perfect absorber with that gap, a film's efficiency would be 19.5%. That is as uncertain as the absorption near the edge.", "The shift exceeds the gap that it corrects, so the strength of the absorption near the edge is uncertain. Where that absorption is strong, the index is uncertain too, even at long wavelengths. In a magnet one shift for all transitions is crude, and those within an ion's own shell, which colour many such crystals, are missing. Its magnetic order, with its orbitals, has less symmetry than the given structure, and so adds to any difference between polarisations. Domains, or warmth, would average that part out.", "The order of its spins splits polarisations that the given structure makes alike, so the spread of the onsets is unsure, and the birefringence may owe something to that order.", "The remaining notes are on the crystal's structure and ground state.", "A distortion to a lower symmetry strains the crystal by up to 0.6% and shifts atoms by up to 0.09 Å, which is averaged out in the structure that is given.", "Without a U, the gap in r²SCAN of a compound with moments on an open d shell can be several times too narrow."]}, "run_times": {"this_property": ["HSE06 single point with band energies (48 atoms, 8 k-points, bands at 4 k-points, spin-polarised): 84 s on 32 vCPUs (AMD EPYC).", "r²SCAN single point with independent-particle optics, 2 runs (48 atoms, 54 k-points, spin-polarised): 1.9 min (1 k-point for the optics, 204 empty bands) and 80 min (304 empty bands) on 16 vCPUs (AMD EPYC).", "Together these used 23 vCPU-hours."]}}